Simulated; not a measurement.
{"stack_from_the_bottom_up": "Ta-terminated rock-salt TaN(111) | Al-terminated CuAl2(110)", "subject": "The electrical resistance and the adhesion of a clean, sharp join of two conductors, as at the floor of a via in a chip's wiring.", "series": ["Sharp joins of CuAl2 and rock-salt TaN (what changes is their faces or their orientation, and with those the strains of the match)", "Sharp joins with Ta-terminated rock-salt TaN(111) (what changes is the other conductor, and with it the match of the lattices)", "Sharp joins with Al-terminated CuAl2(110) (what changes is the other conductor, and with it the match of the lattices)"], "method": {"structure": "Plane-wave PAW r²SCAN in our DFT code, at 0 K, with a smooth cutoff centred on 510 eV and no spin–orbit coupling. The slab has 113 atoms and 60 Å², with vacuum beyond it and a dipole correction. Its crystals share one plane lattice, at which each bulk was relaxed along the normal. Each lead's outer planes keep that bulk's spacing, and the upper ones move as one block. The rest was relaxed with 12 k-points in the plane and 0.2 eV of Gaussian smearing, without spin.", "search": "The learned potentials PET-MAD-XS and PET-MAD proposed forms, in 1,620 relaxations and short anneals. Those varied each crystal's translation and twin, and the number of each lead's atoms at its face (by whole formula units), which come from or go to its bulk. The first, independent searches ended 0.06 and 0.08 J/m² over PET-MAD's lowest, and others went on from their forms, so a lower one may well exist. r²SCAN relaxed 7 forms, and a further search followed. It held a compound lead's face at a fixed, higher count of atoms, in 10 separate runs on the same potentials, with 735 relaxations and anneals in all. Added atoms could reach further out by their own volume, but forms whose first layers mixed were set aside. Searches like the first, with that room, went on from its lowest forms for 360 more. r²SCAN relaxed 15 new forms, and the lowest of all that kept both leads' crystals whole is given. The faces, their terminations and orientation, and the repeat were chosen, and not searched. The interfaces were kept sharp, so mixing and reaction weren't tried. A separate search, which let N move, follows the structure.", "resistance": "Landauer transmission at zero bias between two semi-infinite perfect crystals, from plane-wave PAW DFT in our DFT code, in r²SCAN, PBEsol, LAK (the meta-GGA of Lebeda, Aschebrock and Kümmel) and PBEsol+SOC (with spin–orbit coupling), all on one structure. The junction's potential comes from a slab of 221 atoms, with about 15 Å or more of each crystal, k-points that span 38 Å or more, a Gaussian smearing of 0.1 eV and no search for lower electronic states. Each crystal's potential comes from a bulk run of its own. The plane waves fade out smoothly around 510 eV in r²SCAN, 480 eV in PBEsol, 570 eV in LAK and 480 eV in PBEsol+SOC. The conductance per area, G, is averaged over the electrons' energies at 300 K, with the atoms at rest, and is summed over 100 inequivalent k-points in r²SCAN, on a fixed mesh of 14×14. With G₁ and G₂ the perfect crystals' ballistic conductances, the specific resistance is 1/G − (1/G₁ + 1/G₂)/2, a formula that takes the arriving electrons' directions to be randomised. 1 fΩ m² is 10⁻¹⁵ Ω m².", "adhesion": "The work of adhesion parts two materials. A bare lead is left with a perfect, pure face, for which any atoms come from or go to its bulk. Each half keeps the stack's plane lattice, and was shaken and relaxed by r²SCAN, with no search for reconstructions. The energies are single points with 28 k-points and 0.15 eV of smearing, extrapolated to none, each with a search for lower electronic states, which tries other magnetic orders in r²SCAN only. PBEsol and RPBE use r²SCAN's structures, scaled evenly to their own mean volume of the two leads."}, "checks_and_errors": {"resistance": "This method missed its lab check. On sharp joins of 27 pairs of elemental metals, the main method differed from the resistances measured in cold, mostly sputtered multilayers by a factor of 1.8 on average, with 16 too high, and several off by over threefold. A magnet counted by a quarter of the sum of its two spins' resistances. Without the 4 pairs that mix most in those samples the mean factor was 1.6. Where two pairs' measurements differ by over 75%, it ordered them rightly 83% of the time. Through a layer of h-BN it was many orders of magnitude under the one measurement, whose transferred sheet may not have been in clean contact. We found no usable measurement for a conducting liner, a residue or a compound's join. As a second code, SIESTA with TBtrans repeated 88 of our smaller junctions in PBEsol, on the same structures and by the same formula. Of those, 53 had a liner or residue, and 81 were drawn at random. It gave no result on 2 more. It hadn't finished 2 more. Our DFT code's whole resistance differed from SIESTA's by a median 1.9%, and by at most 17%.", "adhesion": "Works of adhesion missed our lab check, on 12 similar pairs, nearly all with Cu. Clean cells at 0 K differed from the measurements, most of which were made hot, by 99% of their size on average (10 too high).", "our_tests_of_these_stacks": "In 12 stacks, longer leads with refined k-points moved the resistance by under 4%, but by 9% through graphene. In eight, denser k-points moved the work by under 1%. Relaxing 4 Å more of each lead moved the work by up to 3%, and the resistance by up to 4% in six joins and by 5, 9 and 21% through three crystalline films. In 12 joins drawn at random, a search of twice the effort from another seed found a form over 0.01 J/m² lower once, by 0.02 J/m². Another orientation can change both values far more. ", "limits": "A real join is often rough, mixed or contaminated. A small repeat has no widely spaced misfit dislocations, and fixes the crystals' orientation and strain. Rock-salt TaN is an exception to that test of the relaxed depth. The given work keeps TaN's Ta face ideal, both in the stack and bare, though the bare face is only a local minimum. "}, "layers_in_r²SCAN": {"lower TaN": {"crystal": "rock salt", "surface_cells": 7, "principal_strains_in_the_plane_percent": [1.6, 0.5], "strain_along_the_normal_percent": -1.5}, "upper CuAl2": {"crystal": "θ phase", "surface_cells": 3, "principal_strains_in_the_plane_percent": [-0.5, -1.5], "strain_along_the_normal_percent": 0.9, "least_angle_between_its_closest_rows_of_metal_atoms_and_those_of_the_crystal_below_deg": 17}, "atoms_added_to_the_lower_and_the_upper_lead's_perfect_face": [0, 9]}, "resistance": {"by_method": {"r²SCAN": {"conductance_per_fOhm_m2": 0.3115, "perfect_crystal's_ballistic_conductance_per_fOhm_m2": {"lower TaN": 1.67, "upper CuAl2": 0.891}, "percent_of_channels_reflected": {"lower TaN": 81.3, "upper CuAl2": 65.0}, "percent_that_must_reflect_for_want_of_a_channel_at_the_same_wavevector_of_this_cell": {"lower TaN": 47.0, "upper CuAl2": 0.0}, "change_in_the_resistance_on_every_other_k_point_percent": -0.8}, "PBEsol": {"conductance_per_fOhm_m2": 0.3273, "perfect_crystal's_ballistic_conductance_per_fOhm_m2": {"lower TaN": 1.67, "upper CuAl2": 0.911}, "percent_of_channels_reflected": {"lower TaN": 80.4, "upper CuAl2": 64.1}, "percent_that_must_reflect_for_want_of_a_channel_at_the_same_wavevector_of_this_cell": {"lower TaN": 45.0, "upper CuAl2": 0.0}, "change_in_the_resistance_on_every_other_k_point_percent": -1.8}, "LAK": {"conductance_per_fOhm_m2": 0.3038, "perfect_crystal's_ballistic_conductance_per_fOhm_m2": {"lower TaN": 1.66, "upper CuAl2": 0.879}, "percent_of_channels_reflected": {"lower TaN": 81.7, "upper CuAl2": 65.5}, "percent_that_must_reflect_for_want_of_a_channel_at_the_same_wavevector_of_this_cell": {"lower TaN": 47.0, "upper CuAl2": 0.0}, "change_in_the_resistance_on_every_other_k_point_percent": -1.0}, "PBEsol+SOC": {"conductance_per_fOhm_m2": 0.3214, "perfect_crystal's_ballistic_conductance_per_fOhm_m2": {"lower TaN": 1.56, "upper CuAl2": 0.909}, "percent_of_channels_reflected": {"lower TaN": 79.4, "upper CuAl2": 64.7}, "percent_that_must_reflect_for_want_of_a_channel_at_the_same_wavevector_of_this_cell": {"lower TaN": 41.0, "upper CuAl2": 0.0}, "change_in_the_resistance_on_every_other_k_point_percent": -1.8}}, "range_across_methods_as_percent_of_their_mean": 9.4, "what_it_adds_to_a_via_of_10_by_10_nm_in_r²SCAN_ohm": 23.5, "specific_resistance_if_the_join_scattered_every_electron_at_random_from_r²SCAN's_leads_fOhm_m2": 0.861, "from_a_separate_search_with_only_the_TaN's_outer_two_planes_free": {"form": "It's that search's lowest form with whole leads, but it had no search at fixed counts, and has other numbers of atoms at its faces than the given form, so the two differ in more than their depth.", "atoms_added_to_the_lower_and_the_upper_lead's_perfect_face": [0, 3], "doubts": ["Some of these results are doubtful; see the notes after them."], "notes_on_the_results": {"doubts": ["In r²SCAN, PBEsol, LAK and PBEsol+SOC: a crystal's potential in the slab strays from its bulk's by over 0.15 eV somewhere, so the slab may be too short."]}}}, "adhesion": {"lower TaN | upper CuAl2": {"work_of_adhesion_J_m2": {"r²SCAN": 3.64, "PBEsol": 3.73, "RPBE": 3.07}, "work_functions_of_the_parted_faces_in_r²SCAN_eV": {"lower half": 4.9, "upper half": 4.36}}}, "with_copper_for_comparison": {"Ta-terminated rock-salt TaN(111) | Cu(111)": {"work_of_adhesion_J_m2": {"r²SCAN": 3.99, "PBEsol": 4.25, "RPBE": 3.27}, "notes": ["These values are for the TaN's ideal Ta face. The lowest form that we found with N moved out from beneath such a face (2 N, where each plane has 9 sites) is 0.26 J/m² lower in r²SCAN (6% of that interface's work). Its resistance in fΩ m² is 1.72 in r²SCAN, 1.6 in PBEsol and 1.77 in LAK. Parting that form where it has such N takes 3.04 J/m² in r²SCAN, counted to bare TaN that keeps the moved N, and not to the ideal bare face, which mostly lies higher.", "It's that search's lowest form with whole leads, and its interface may differ from the given form's."]}, "Cu(111) | Al-terminated CuAl2(110)": {"work_of_adhesion_J_m2": {"r²SCAN": 2.43, "PBEsol": 2.59, "RPBE": 1.79}}}, "bonds_and_charges_in_r²SCAN": {"lower TaN | upper CuAl2": {"spacing_of_the_two_first_layers_A": 2.16, "their_ranges_of_heights_A": [0.69, 0.4], "pairs_of_the_two_materials": {"N-Al": {"shortest_A": 3.47}, "N-Cu": {"shortest_A": 3.4}, "Ta-Al": {"shortest_A": 2.66, "within_3.19_A": {"per_nm2": 31.8, "mean_A": 2.88}}, "Ta-Cu": {"shortest_A": 2.66, "within_3.32_A": {"per_nm2": 10.0, "mean_A": 2.79}}}, "atoms_at_the_interface": {"lower TaN": {"Ta": {"atoms": 7}}, "upper CuAl2": {"Al": {"atoms": 6}, "Cu": {"atoms": 2}}}}, "the leads' deeper relaxed planes": {"lower TaN": {"N": {"atoms": 14}, "Ta": {"atoms": 14}}, "upper CuAl2": {"Al": {"atoms": 12}, "Cu": {"atoms": 6}}}}, "notes": ["These values are for the TaN's ideal Ta face. The lowest form that we found with N moved out from beneath such a face (3 N, where each plane has 7 sites) is 0.29 J/m² lower in r²SCAN (8% of that interface's work). Its resistance in fΩ m² is 2.77 in r²SCAN, 2.59 in PBEsol and 2.89 in LAK. Parting that form where it has such N takes 2.44 J/m² in r²SCAN, counted to bare TaN that keeps the moved N, and not to the ideal bare face, which mostly lies higher. Some atoms of a conductor's face have also moved by over 1 Å in it.", "The given form has 9 atoms added to the upper CuAl2's perfect face. That takes diffusion, so a real interface needn't reach it. ", "The upper CuAl2 is Al-terminated as cut and when bare, but here its first layer is 6 Al + 2 Cu.", "In r²SCAN, PBEsol, LAK and PBEsol+SOC: a crystal's potential in the slab strays from its bulk's by over 0.15 eV somewhere, so the slab may be too short.", "The first layer of a lead with added atoms, whose spacing is given, ends at the widest gap in height that begins within 1 Å of its outermost atom."], "structure": {"about": "The relaxed slab. Its first 21 atoms and its next 21 are perfect crystal, which the lower and the upper lead continue.", "cell_A": [[8.291, 0.0, 0.0], [-4.2113, 7.2174, 0.0], [0.0, 0.0, 35.0]], "atoms_A": [["N", 4.666, 4.142, 9.001], ["N", 8.257, 0.018, 9.001], ["N", -0.655, 3.111, 9.001], ["N", -1.275, 6.205, 9.001], ["N", 2.316, 2.08, 9.001], ["N", 1.695, 5.174, 9.001], ["N", 5.286, 1.049, 9.001], ["Ta", 2.886, 3.802, 7.751], ["Ta", 2.266, 6.895, 7.751], ["Ta", 5.857, 2.771, 7.751], ["Ta", -3.055, 5.864, 7.751], ["Ta", 0.536, 1.74, 7.751], ["Ta", -0.084, 4.833, 7.751], ["Ta", 3.507, 0.709, 7.751], ["N", 3.457, 5.523, 6.5], ["N", 7.048, 1.399, 6.5], ["N", -1.863, 4.492, 6.5], ["N", 1.727, 0.368, 6.5], ["N", 1.107, 3.461, 6.5], ["N", 0.487, 6.554, 6.5], ["N", 4.078, 2.43, 6.5], ["Al", -0.987, 5.499, 24.963], ["Al", 7.348, 0.687, 24.963], ["Al", 3.18, 3.093, 24.963], ["Al", 4.61, 0.643, 26.312], ["Al", 0.442, 3.049, 26.312], ["Al", 4.566, 5.455, 26.312], ["Al", 1.751, 5.543, 26.312], ["Al", 1.795, 0.732, 26.312], ["Al", 5.918, 3.137, 26.312], ["Al", 7.348, 0.687, 27.661], ["Al", 3.18, 3.093, 27.661], ["Al", -0.987, 5.499, 27.661], ["Cu", -3.071, 6.702, 28.453], ["Cu", 5.264, 1.89, 28.453], ["Cu", 1.097, 4.296, 28.453], ["Cu", 3.158, 5.499, 28.453], ["Cu", 3.202, 0.687, 28.453], ["Cu", -0.965, 3.093, 28.453], ["Al", 1.075, 6.702, 29.245], ["Al", 1.119, 1.89, 29.245], ["Al", 5.242, 4.296, 29.245], ["Ta", 2.293, 6.897, 15.422], ["Ta", 5.772, 2.759, 15.506], ["Ta", -2.972, 5.883, 15.11], ["Ta", 0.474, 2.055, 15.803], ["Ta", -0.078, 4.925, 15.43], ["Ta", 3.457, 0.562, 15.132], ["Ta", 2.977, 3.777, 15.161], ["N", 7.013, 1.345, 14.183], ["N", -1.886, 4.41, 14.1], ["N", 1.401, 0.774, 14.498], ["N", 1.155, 3.502, 14.07], ["N", 0.628, 6.426, 14.062], ["N", 4.146, 2.407, 13.982], ["N", 3.4, 5.561, 14.033], ["Ta", 5.193, 0.931, 12.824], ["Ta", 4.613, 4.181, 12.667], ["Ta", -4.003, 7.172, 12.915], ["Ta", -0.644, 3.067, 13.174], ["Ta", -1.219, 6.218, 12.73], ["Ta", 2.316, 1.831, 12.882], ["Ta", 1.74, 5.233, 12.62], ["N", 5.963, 2.686, 11.753], ["N", -2.977, 5.876, 11.446], ["N", 0.45, 1.775, 11.753], ["N", -0.126, 4.664, 11.624], ["N", 3.494, 0.729, 11.421], ["N", 2.794, 3.617, 11.615], ["N", 2.446, 7.036, 11.652], ["Ta", 4.2, 2.514, 10.337], ["Ta", 3.418, 5.48, 10.385], ["Ta", 7.102, 1.484, 10.284], ["Ta", -1.873, 4.302, 10.308], ["Ta", 1.619, 0.494, 10.327], ["Ta", 1.054, 3.32, 10.288], ["Ta", 0.612, 6.492, 10.421], ["Al", -1.822, 6.55, 17.5], ["Al", 3.105, 5.591, 19.503], ["Al", 5.289, 2.011, 19.407], ["Cu", -0.944, 3.091, 20.041], ["Cu", 3.222, 0.735, 19.596], ["Cu", 7.299, 0.7, 20.007], ["Cu", 6.758, 1.417, 17.578], ["Cu", 3.196, 3.17, 19.587], ["Al", 5.269, 4.372, 20.743], ["Al", 0.973, 6.723, 20.771], ["Al", 1.196, 1.943, 21.028], ["Al", -1.662, 6.712, 21.998], ["Al", 6.651, 1.889, 22.113], ["Al", 2.53, 4.27, 22.022], ["Al", -0.283, 4.384, 22.069], ["Al", 3.862, 6.711, 22.072], ["Al", 3.897, 1.903, 21.985], ["Al", 1.05, 6.699, 23.417], ["Al", 1.125, 1.891, 23.576], ["Al", 5.232, 4.292, 23.404], ["Cu", 3.153, 5.501, 24.154], ["Cu", 3.211, 0.684, 24.175], ["Cu", -0.974, 3.112, 24.208], ["Cu", 1.096, 4.307, 24.191], ["Cu", -3.055, 6.681, 24.188], ["Cu", 5.257, 1.897, 24.169], ["Cu", -0.994, 5.511, 19.656], ["Al", 0.803, 1.799, 18.514], ["Cu", 1.103, 4.315, 19.896], ["Al", -1.041, 3.838, 17.709], ["Cu", -3.08, 6.773, 19.847], ["Al", 3.233, 2.044, 17.328], ["Al", 1.682, 4.337, 17.452], ["Al", 4.503, 4.391, 17.425], ["Al", 0.749, 6.941, 17.733], ["Cu", 4.045, 6.78, 17.456]]}, "forms_with_N_moved_into_an_interface": {"method": "A separate search moved N from the plane just beneath the Ta face into the interface, and left vacancies. An N counts as moved if it ends beyond the outer Ta plane's mean height. In 315 relaxations, the learned potentials PET-MAD-XS and PET-MAD varied how many moved, their places and the crystals' translation. r²SCAN relaxed their lowest form for 4 counts of moved N. N wasn't taken from deeper planes or dissolved in a neighbour, so a lower form may well exist, and no barrier was calculated. The single points, transmissions and partings are made as for the given form, and the last two only where this one is lower.", "r²SCAN_energy_over_the_lowest_ideal_form_on_the_relaxations'_k_points_J_m2": {"1 N": -0.07, "2 N": -0.18, "3 N": -0.29, "4 N": -0.08}, "the_lowest": {"form": "At lower TaN | upper CuAl2, 3 N, for a plane's 7, lie 1.2 Å beyond the mean height of the TaN's outer Ta plane, and 1.9 Å from the nearest atom (Al) of the other material. Some atoms of a conductor's face have also moved by over 1 Å in it.", "single_point_energy_over_the_given_form_J_m2": {"r²SCAN": -0.29, "PBEsol": -0.19, "RPBE": -0.23}, "work_of_adhesion_with_the_moved_N_left_on_the_TaN_J_m2": {"lower TaN | upper CuAl2": {"r²SCAN": 2.44, "PBEsol": 2.59, "RPBE": 1.78}}, "notes": ["Its work is counted to a bare face that keeps that N, whereas the given form's is counted to the ideal one. So it can be the smaller though this stack is lower, and a cut that takes the N from the TaN wasn't tried.", "The TaN's distortion and the other material's face can change too, so the changes in energy and resistance needn't be the moved N's alone.", "In r²SCAN, PBEsol and LAK: a crystal's potential in the slab strays from its bulk's by over 0.15 eV somewhere, so the slab may be too short."], "structure": {"about": "The relaxed slab. Its first 21 atoms and its next 21 are perfect crystal, which the lower and the upper lead continue.", "cell_A": [[8.291, 0.0, 0.0], [-4.2113, 7.2174, 0.0], [0.0, 0.0, 35.0]], "atoms_A": [["N", 4.666, 4.142, 9.001], ["N", 8.257, 0.018, 9.001], ["N", -0.655, 3.111, 9.001], ["N", -1.275, 6.205, 9.001], ["N", 2.316, 2.08, 9.001], ["N", 1.695, 5.174, 9.001], ["N", 5.286, 1.049, 9.001], ["Ta", 2.886, 3.802, 7.751], ["Ta", 2.266, 6.895, 7.751], ["Ta", 5.857, 2.771, 7.751], ["Ta", -3.055, 5.864, 7.751], ["Ta", 0.536, 1.74, 7.751], ["Ta", -0.084, 4.833, 7.751], ["Ta", 3.507, 0.709, 7.751], ["N", 3.457, 5.523, 6.5], ["N", 7.048, 1.399, 6.5], ["N", -1.863, 4.492, 6.5], ["N", 1.727, 0.368, 6.5], ["N", 1.107, 3.461, 6.5], ["N", 0.487, 6.554, 6.5], ["N", 4.078, 2.43, 6.5], ["Al", 1.335, 6.998, 24.876], ["Al", 1.379, 2.186, 24.876], ["Al", 5.503, 4.592, 24.876], ["Al", 6.932, 2.142, 26.225], ["Al", 2.765, 4.548, 26.225], ["Al", -1.403, 6.954, 26.225], ["Al", 4.073, 7.042, 26.225], ["Al", 4.117, 2.23, 26.225], ["Al", -0.05, 4.636, 26.225], ["Al", 1.379, 2.186, 27.574], ["Al", 5.503, 4.592, 27.574], ["Al", 1.335, 6.998, 27.574], ["Cu", 3.463, 0.983, 28.366], ["Cu", -0.705, 3.389, 28.366], ["Cu", 3.419, 5.795, 28.366], ["Cu", -2.81, 6.998, 28.366], ["Cu", 5.525, 2.186, 28.366], ["Cu", 1.357, 4.592, 28.366], ["Al", 7.608, 0.983, 29.158], ["Al", 3.441, 3.389, 29.158], ["Al", -0.727, 5.795, 29.158], ["Ta", 2.339, 6.825, 15.223], ["Ta", 5.817, 2.724, 15.097], ["Ta", -2.878, 5.865, 15.237], ["Ta", 0.382, 1.732, 15.271], ["Ta", -0.06, 4.87, 15.289], ["Ta", 3.47, 0.689, 15.199], ["Ta", 2.922, 3.788, 15.368], ["N", 6.826, 1.326, 16.396], ["N", -1.823, 4.474, 13.945], ["N", 1.697, 0.391, 13.991], ["N", 1.12, 3.447, 14.068], ["N", 0.57, 6.69, 16.475], ["N", 4.166, 2.312, 16.397], ["N", 3.526, 5.475, 14.017], ["Ta", 5.29, 1.037, 12.828], ["Ta", 4.608, 4.026, 12.807], ["Ta", 8.15, 0.129, 12.858], ["Ta", -0.7, 2.913, 12.862], ["Ta", -1.13, 6.236, 12.81], ["Ta", 2.525, 2.138, 12.947], ["Ta", 1.555, 5.317, 12.926], ["N", 5.88, 2.756, 11.468], ["N", -3.052, 5.888, 11.647], ["N", 0.718, 1.761, 11.667], ["N", -0.095, 4.673, 11.64], ["N", 3.508, 0.738, 11.48], ["N", 2.742, 3.914, 11.659], ["N", 2.278, 6.863, 11.48], ["Ta", 3.986, 2.549, 10.351], ["Ta", 3.552, 5.422, 10.295], ["Ta", 7.206, 1.428, 10.329], ["Ta", -1.83, 4.585, 10.274], ["Ta", 1.643, 0.363, 10.275], ["Ta", 1.12, 3.43, 10.299], ["Ta", 0.453, 6.428, 10.343], ["Al", 5.189, 1.115, 17.446], ["Al", -2.839, 7.011, 19.64], ["Al", -0.652, 3.453, 19.59], ["Cu", 1.382, 4.579, 19.886], ["Cu", 5.584, 2.186, 19.646], ["Cu", 1.392, 2.176, 19.724], ["Cu", 0.819, 3.261, 17.477], ["Cu", 5.501, 4.594, 19.582], ["Al", -0.653, 5.865, 20.733], ["Al", 7.552, 0.983, 20.851], ["Al", 3.489, 3.363, 20.757], ["Al", 4.853, 0.991, 21.904], ["Al", 0.718, 3.346, 22.013], ["Al", 4.836, 5.752, 21.986], ["Al", 2.011, 5.849, 21.979], ["Al", 2.104, 0.997, 21.966], ["Al", 6.188, 3.399, 21.946], ["Al", 7.607, 0.988, 23.422], ["Al", 3.447, 3.377, 23.362], ["Al", -0.726, 5.799, 23.357], ["Cu", -2.805, 6.995, 24.096], ["Cu", 5.525, 2.188, 24.09], ["Cu", 1.36, 4.597, 24.102], ["Cu", 3.42, 5.789, 24.086], ["Cu", 3.475, 0.973, 24.085], ["Cu", -0.71, 3.402, 24.09], ["Cu", 1.366, 6.996, 19.608], ["Al", 3.311, 3.036, 18.048], ["Cu", 3.415, 5.806, 19.843], ["Al", 1.749, 5.419, 17.562], ["Cu", 3.473, 0.951, 19.526], ["Al", -1.778, 3.988, 17.309], ["Al", 4.319, 5.69, 17.549], ["Al", -0.934, 6.317, 17.689], ["Al", -0.552, 1.169, 18.089], ["Cu", 1.735, 0.867, 17.386]]}}}, "run_times": ["r²SCAN relaxation of a bulk crystal, in our DFT code (2 atoms): 6 s on 8 vCPUs (AMD EPYC).", "r²SCAN relaxation of a bulk crystal, in our DFT code (6 atoms): 15 s on 16 vCPUs (AMD EPYC).", "r²SCAN relaxation of the bulk crystals on their common plane lattice, in our DFT code (2 atoms): 113 s on 16 vCPUs (AMD EPYC 9755).", "search for the stack's forms with the learned potentials PET-MAD-XS and PET-MAD, 14 runs (104 to 113 atoms): 588 to 1,609 s each on 16 vCPUs (AMD EPYC, Intel Xeon).", "r²SCAN relaxation of the stack, in our DFT code, 13 runs (101 to 107 atoms): 392 to 907 s each on 16 vCPUs (AMD EPYC, Intel Xeon, Intel Xeon 6975P-C).", "r²SCAN single point of a strained bulk crystal, in our DFT code (6 atoms): 104 s on 16 vCPUs (Intel Xeon).", "search at one count of a lead's atoms with the learned potentials PET-MAD-XS and PET-MAD, 10 runs (104 to 121 atoms): 204 to 1,046 s each on 16 vCPUs (AMD EPYC, Intel Xeon).", "r²SCAN relaxation of the stack, in our DFT code, 17 runs (110 to 116 atoms): 18 to 58 s each on one H100.", "r²SCAN single point, in our DFT code, 3 runs (107 to 113 atoms): 56 to 76 s each on one H100.", "r²SCAN relaxation of one of the parted halves, in our DFT code (56 atoms): 369 s on 16 vCPUs (Intel Xeon).", "r²SCAN single point, in our DFT code, 4 runs (48 to 56 atoms): 516 to 3,248 s each on 16 vCPUs (AMD EPYC 9755, Intel Xeon).", "PBEsol relaxation of a bulk crystal, in our DFT code, 2 runs (2 to 6 atoms): 12 to 13 s each on 16 vCPUs (AMD EPYC).", "PBEsol single point, in our DFT code, 4 runs (48 to 56 atoms): 184 to 1,075 s each on 16 vCPUs (AMD EPYC 9755, Intel Xeon).", "RPBE relaxation of a bulk crystal, in our DFT code, 2 runs (2 to 6 atoms): 11 to 21 s each on 16 vCPUs (AMD EPYC).", "RPBE single point, in our DFT code, 4 runs (48 to 56 atoms): 102 to 541 s each on 16 vCPUs (AMD EPYC, AMD EPYC 9755).", "r²SCAN relaxation of one of the parted halves, in our DFT code, 3 runs (48 to 56 atoms): 9 to 12 s each on one H100.", "PBEsol single point, in our DFT code, 3 runs (107 to 113 atoms): 33 to 41 s each on one H100.", "RPBE single point, in our DFT code, 3 runs (107 to 113 atoms): 35 to 37 s each on one H100.", "PBEsol single point of a strained bulk crystal, in our DFT code (6 atoms): 62 s on 16 vCPUs (Intel Xeon).", "RPBE single point of a strained bulk crystal, in our DFT code (6 atoms): 129 s on 16 vCPUs (Intel Xeon).", "r²SCAN transmission in our DFT code, 4 runs (194 to 221 atoms): 94 to 132 s each on one H100.", "PBEsol transmission in our DFT code, 4 runs (194 to 221 atoms): 84 to 105 s each on one H100.", "LAK transmission in our DFT code, 4 runs (194 to 221 atoms): 113 to 138 s each on one H100.", "PBEsol+SOC transmission in our DFT code, 2 runs (194 to 221 atoms): 542 to 647 s each on one H100.", "search for forms with N moved into an interface with the learned potentials PET-MAD-XS and PET-MAD (113 atoms): 668 s on 16 vCPUs (AMD EPYC).", "r²SCAN single point, in our DFT code, in which at least one calculation stopped for want of memory, 2 runs: 1,439 to 1,505 s each on 16 vCPUs (Intel Xeon).", "r²SCAN single point, in our DFT code (107 atoms): 1,220 s on 32 vCPUs (Intel Xeon).", "PBEsol single point, in our DFT code, in which at least one calculation stopped for want of memory: 725 s on 16 vCPUs (Intel Xeon).", "RPBE single point, in our DFT code, in which at least one calculation stopped for want of memory: 428 s on 16 vCPUs (Intel Xeon)."]}